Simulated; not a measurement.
{"formula": "Gd2ReO5", "space_group": "P4/n", "property": "refractive index and optical absorption", "method": {"name": "r²SCAN by independent particles, moved to HSE06's gap, without excitons, local fields, phonons or spin–orbit coupling", "program": "dft", "known_error": "We have no test on magnets, and in our tests on 54 other crystals with direct gaps over 1.2 eV, it missed the refractive index measured below the gap by 3% on average."}, "notes": ["In a magnet one shift for all transitions is crude, and those within an ion's own shell, which colour many such crystals, are missing. If p, d or f levels of Re form a band edge, spin–orbit coupling mixes them, which can brighten a weak or forbidden transition, though not one that parity forbids, and can shrink the spread between polarisations. r²SCAN misplaces the f levels of Gd, so the transitions from or to them are unreliable.", "Spin–orbit coupling, which is left out, narrows the band gap by an estimated 0.12 eV, and may move the onsets by as much.", "The onsets share the error of HSE06's gap. In our tests on 25 oxides of early transition metals to which it gave 2 to 4 eV, HSE06 missed the measured gap, mostly an edge of absorption, by 0.4 eV on average, and was usually too wide.", "The remaining notes are on the crystal's structure and ground state.", "The gap in r²SCAN is typically 20 to 30% too narrow, by our tests.", "With spin–orbit coupling a gap in r²SCAN is usually too narrow, so it needn't be nearer the real one than the gap without.", "r²SCAN can choose the wrong magnetic order, or give one to a crystal that really has none."], "caution": "Some of these results are doubtful; see the notes after them.", "values": {"refractive_index_at_long_wavelengths": 2.37, "electronic_permittivity": 5.6, "refractive_index_at_589_nm": 2.5, "refractive_index_at_589_nm_by_polarisation": {"across c": 2.41, "along c": 2.68}, "birefringence_at_long_wavelengths": 0.209, "birefringence_at_589_nm": 0.266, "abbe_number": null, "onset_of_direct_absorption_at_1_per_μm_eV": 2.51, "onset_above_band_gap_eV": 0.46, "onset_of_direct_absorption_at_10_per_μm_eV": 3.69, "direct_absorption_at_589_nm_per_μm": 0.0077, "efficiency_of_an_ideal_solar_cell_0.5_μm_thick_by_direct_absorption_percent": 10.0}, "structure": {"origin_choice": 2, "cell": {"a": 8.577, "c": 5.712}, "sites": [["Gd", "8g", 0.0998, 0.6085, 0.2495], ["Re", "2c", 0.25, 0.25, 0.1511], ["Re", "2c", 0.25, 0.25, 0.5413], ["O", "2a", 0.25, 0.75, 0], ["O", "2b", 0.25, 0.75, 0.5], ["O", "8g", 0.0497, 0.1592, 0.6027], ["O", "8g", 0.0497, 0.3428, 0.0984]], "relaxed_in": "r²SCAN", "starting_structure": "a measured one from the Crystallography Open Database"}, "ground_state": {"method": "r²SCAN", "program": "dft", "energy_above_hull_meV_per_atom": 0, "magnetic_order": "antiferromagnetic"}, "notes_on_the_results": {"notes": ["Every transition is moved up by 0.89 eV, which makes the least direct gap 2.05 eV, as in HSE06. That is also its band gap.", "The transition across r²SCAN's least direct gap, at Z, is forbidden or nearly so: its Kane energy 2|p|²/m is under 0.01 eV. The first transition at that point whose mean Kane energy is 1 eV or more lies 1.64 eV higher.", "Direct absorption that is under 1 per μm, but can still matter in a thick piece, begins at the least direct gap of 2.05 eV.", "Some polarisation reaches 1 per μm at 2.38 eV, and at 2.69 eV all of them do, a spread of 0.31 eV. By axis, it is first reached at 2.38 eV across c and 2.69 eV along c.", "Up to 9 eV, the mean ε₂, smoothed by 0.1 eV, has peaks of 0.67 at 2.8 eV, 7.3 at 4.1 eV, 3.6 at 4.9 eV and 6.8 at 6.2 eV.", "Light of 589 nm lies above the direct gap, so the index there is the real part of a complex one, which we haven't tested and which can change fast with the wavelength. The mean index rises by 0.1376 from 656 to 486 nm, for an Abbe number of 10.9, which doesn't count, since the crystal absorbs at or near those wavelengths.", "Sunlight (AM1.5G) offers 13.6 mA/cm² above the band gap of 2.05 eV, of which a film 500 nm thick on a mirror, with no reflection at its front, absorbs 6.3. With only the radiative loss of a perfect absorber with that gap, a film's efficiency would be 10.0%.", "The order of its spins splits polarisations that the given structure makes alike, so the spread of the onsets is unsure, and the birefringence may owe something to that order.", "The remaining notes are on the crystal's structure and ground state.", "The ground state's band edges weren't searched for again with spin–orbit coupling, so its gap with that may be too wide."]}, "run_times": {"this_property": ["HSE06 single point (32 atoms, 16 k-points, spin-polarised): 92 s on 16 vCPUs (Intel Xeon).", "r²SCAN single point with independent-particle optics (32 atoms, 90 k-points, 45-point k-mesh for the optics, 370 bands, k·p interpolation between the k-points, spin-polarised): 3.5 min on 16 vCPUs (AMD EPYC).", "r²SCAN single point with independent-particle optics (32 atoms, 90 k-points, 1 k-point for the optics, 157 empty bands, spin-polarised): 2.5 min on 16 vCPUs (AMD EPYC).", "Together these used 2.0 vCPU-hours."]}}